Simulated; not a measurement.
{"formula": "CoGaWO6", "space_group": "P4_2nm", "property": "band gap", "method": {"name": "HSE06, without phonons or spin–orbit coupling, but for the values that name the coupling", "program": "dft", "known_error": "In our tests on eight compounds of Cr, Fe, Co or Ni without moments, HSE06's gap was always wider than the measured one, by 0.5 to 2.3 eV, about as much as it lay above plain r²SCAN's."}, "notes": ["If this gap lies between the filled and the empty d levels of Co, HSE06 may overstate it, since in pyrite it sets such levels over 1 eV farther apart than GW does (Zhang and Jiang, 2021, Front. Chem. 9, 747972)."], "values": {"band_gap_eV": 2.87, "gap_type": "direct", "valence_top_at": "Γ", "conduction_bottom_at": "Γ", "least_direct_gap_eV": 2.87, "band_gap_with_spin_orbit_eV": 2.87}, "structure": {"cell": {"a": 4.521, "c": 8.777}, "sites": [["Co", "2a", 0, 0, 0], ["Ga", "2a", 0, 0, 0.3291], ["W", "2a", 0, 0, 0.6642], ["O", "4c", 0.1926, 0.1926, 0.831], ["O", "4c", 0.1968, 0.1968, 0.1618], ["O", "4c", 0.2015, 0.2015, 0.5051]], "relaxed_in": "r²SCAN+U (U = 2.3 eV on Co and 3 eV on W)", "starting_structure": "a calculated one from the Alexandria database"}, "ground_state": {"method": "r²SCAN+U", "program": "dft", "energy_above_hull_meV_per_atom": 58, "band_gap_eV": 1.84, "band_gap_with_spin_orbit_eV": 1.84, "magnetic_order": "none"}, "notes_on_the_results": {"notes": ["Spin–orbit coupling doesn't change the gap in r²SCAN on this structure, and so is taken not to change HSE06's.", "In r²SCAN the coupling makes the gap indirect."]}, "run_times": {"this_property": ["HSE06 single point with band energies (18 atoms, 75 k-points, bands at 7 k-points): 49 s on 16 vCPUs (Intel Xeon).", "r²SCAN single point, 2 runs (18 atoms): 10 s (75 k-points) and 17 s (192 k-points) on 4 vCPUs (Intel Xeon).", "r²SCAN single point with band energies, 2 runs (18 atoms, 75 k-points): 15 s (bands at 13 k-points) and 31 s (bands at 59 k-points) on 4 vCPUs (Intel Xeon).", "r²SCAN+SOC single point with band energies (18 atoms, 75 k-points, with a search for the band edges over many further k-points): 42 s on 16 vCPUs (Intel Xeon).", "Together these used 29 vCPU-minutes.", "Of these, the runs added for a hybrid functional (methods run: HSE06) used 13 vCPU-minutes.", "Of these, the runs added for a study of the band edges with spin–orbit coupling (methods run: r²SCAN, r²SCAN+SOC) used 16 vCPU-minutes.", "A calculation may also rest on runs that weren't added for it."]}}